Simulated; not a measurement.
{"formula": "La3Ga5SnO14", "space_group": "P321", "property": "point defect", "of": {"defect": "Sn vacancy"}, "method": {"name": "HSE06 supercell at one k-point, with the atoms held where r²SCAN left them after a search in PBEsol, and corrected for its size", "program": "VASP 6.6.1, with our DFT code for the band gap and the permittivities, and pydefect 0.10.1 for the correction"}, "notes": ["Only the nearest neighbours are listed, so longer bonds may be left out.", "The remaining notes are on the crystal's structure and ground state.", "The gap in r²SCAN is typically 20 to 30% too narrow, by our tests."], "caution": "Some of these results are doubtful; see the notes after them.", "structure": {"cell": {"a": 8.281, "c": 5.167}, "sites": [["La", "3e", 0.4279, 0, 0], ["Ga", "2d", "1/3", "2/3", 0.4697], ["Ga", "3f", 0.7558, 0, 0.5], ["Sn", "1a", 0, 0, 0], ["O", "2d", "1/3", "2/3", 0.8191], ["O", "6g", 0.0828, 0.2266, 0.7585], ["O", "6g", 0.147, 0.6886, 0.3049]], "relaxed_in": "r²SCAN", "starting_structure": "a measured one from the Crystallography Open Database"}, "values": {"host_band_gap_eV": 5.18, "stable_charges": null, "transition_levels": [{"charges": "+3/+1", "above_valence_band_eV": null, "below_conduction_band_eV": null}, {"charges": "+1/0", "above_valence_band_eV": 1.19, "below_conduction_band_eV": 3.99}, {"charges": "0/-1", "above_valence_band_eV": 1.8, "below_conduction_band_eV": 3.38}, {"charges": "-1/-4", "above_valence_band_eV": null, "below_conduction_band_eV": null}]}, "ground_state": {"method": "r²SCAN", "program": "our DFT code", "energy_above_hull_meV_per_atom": 0, "magnetic_order": "none"}, "notes_on_the_results": {"notes": ["By its imaginary polar vibration the perfect crystal would distort at 0 K, and these numbers are for the undistorted form.", "Charges from +4 to −4 were calculated, in a supercell of 69 atoms whose images lie 9.8 Å apart. There, at one mean-value k-point, away from Γ, VASP relaxed 61 defect structures with PBEsol, and then, with r²SCAN, the best at each charge that the defect held. A relaxation stops, often at its first step in the second functional, once it is predicted to gain under 4 meV more in the first or 8 meV in the second, and that gain is counted. One that runs out of steps may have up to 50 meV left. The size correction (after Kumagai and Oba) uses a static permittivity taken as 19 to 112 by axis. In our DFT code's perturbation theory with r²SCAN a polar vibration is imaginary, at 20i cm⁻¹, so the crystal has no static permittivity of its own, and that vibration is taken as real and very soft.", "VASP then ran HSE06 on eight of the defect's structures and on the perfect cell, with the atoms held. Those are the states that were stable in r²SCAN or might become so, and the hybrid hasn't tested any other charge. The valence-band top is the perfect cell's highest level, moved by r²SCAN's step from its k-point to the true top, and the gap of 5.2 eV is HSE06's by our DFT code. These values leave out spin–orbit coupling, which hardly changes the ground state's gap.", "The study in r²SCAN has these doubts. At a charge of +3, but for the move of the valence-band top to HSE06's, holes are bound hardly more deeply than in the perfect crystal, if at all, and may lie on the host. So that charge isn't counted. The closed shell at a charge of +2 came out unstable beside a stable open one, from whose structure it wasn't started. So a lower form or spin of it may have been missed, and its energy and levels aren't settled. The closed shell at a charge of −2 came out unstable beside a stable open one, from whose structure it wasn't started. So a lower form or spin of it may have been missed, and its energy and levels aren't settled. Whether a charge more positive than +2 is stable isn't known, since that turns on an energy that this method can't give. The hybrid ran only on its structures, so a level beside a charge of +3, +2 and −2 isn't settled here either.", "As the Fermi level rises through the gap, the defect's charge seems to go from +3 to +1, then 0, then −1, then −4. (+3/+1) isn't settled, and came out 0.82 eV above the valence-band top and 4.36 eV below the conduction-band bottom. It takes more than one electron at once (negative U), and there the charge +2 lies 0.75 eV higher. (+1/0) lies 1.19 eV above the valence-band top and 3.99 eV below the conduction-band bottom. (0/−1) lies 1.80 eV above the valence-band top and 3.38 eV below the conduction-band bottom. (−1/−4) isn't settled, and came out 2.29 eV above the valence-band top and 2.89 eV below the conduction-band bottom. It takes more than one electron at once (negative U), and there the charge −2 lies 0.25 eV higher and −3 lies 0.36 eV higher.", "Counting from the valence-band top, the study from r²SCAN's energies, in the same gap, has (+3/+1) at 0.92 eV; (+1/0) at 1.32 eV; (0/−1) at 1.67 eV; (−1/−4) at 2.18 eV. Not all of that study's levels are settled.", "At a charge of −4, its 6 nearest O (at first 2.06 Å away) move about 0.3 Å outwards. At a charge of −1, with one unpaired electron and 96% of the atoms' spin on two O, one O atom nearby moves 1.5 Å, and then has 1 O at 1.35 Å. At a charge of 0, one O atom nearby moves 2.0 Å, into the empty site, and then has 2 O at 1.44 to 1.47 Å. At a charge of +1, with one unpaired electron and 84% of the atoms' spin on two O, one O atom nearby moves 1.5 Å towards the site, and then has 2 O at 1.31 to 1.43 Å. At a charge of +3, with one unpaired electron and 79% of the atoms' spin on four O, one O atom nearby moves 2.1 Å, into the empty site, and then has 2 O at 1.29 to 1.45 Å.", "At a charge of +1, HSE06 leaves a force of 1.4 eV/Å, net of any in the perfect cell, on an atom, so that state might gain up to some tenths of an eV by relaxing.", "At a charge of +4, +2 and 0 at least one starting structure didn't settle, or rearranged the whole cell, and is left out. At a charge of −2 or above, the vacancy's holes can bond the anions around it in many ways. So further starting structures brought those anions together, or moved one towards the empty site. The most promising new structures, if any, were also relaxed in r²SCAN, and count where it finds them clearly lower. A still lower one isn't ruled out.", "HSE06 often makes so wide a gap too narrow, by a few tenths of an eV or, in the widest, by over 2 eV, so levels may lie further from one edge or both than is given, and one just inside the true gap may be missed."], "on_the_method": {"known_error": "This sort of defect wasn't checked systematically, but donors' levels deeper than 0.1 eV were 0.3 eV from measured ones on average, and anion vacancies' 0.5 eV."}}, "run_times": {"this_property": ["Our DFT code, r²SCAN single point (23 atoms, 36 k-points): 14 s on 4 vCPUs (AMD EPYC).", "Our DFT code, HSE06 single point with band energies (23 atoms, 36 k-points, bands at 1 k-point): 1.8 min on 16 vCPUs (AMD EPYC).", "Our DFT code, r²SCAN single point with band energies (23 atoms, 72 k-points, bands at 4 k-points): 20 s on 4 vCPUs (AMD EPYC).", "Our DFT code, r²SCAN DFPT Γ-point phonons, permittivity and Born charges with their ground state (23 atoms, 36 k-points, further k-points of its own for the field's response): 80 s on 16 vCPUs (AMD EPYC).", "pydefect, finite-size charge corrections, 63 runs: 2 to 8 s each on 4 vCPUs, summing to 3.5 min.", "Its runs, timed or not, include those on the perfect crystal, and the semilocal search for the defect's structures."]}}